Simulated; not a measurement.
{"material": "amorphous Hf₅₈Zr₄₂ oxide", "nominal_atomic_percent": {"Hf": 19.33, "O": 66.67, "Zr": 14.0}, "how_its_cells_were_made": "The learned potential PET-MAD-S 1.6 cooled 6 melts of about 100 atoms (starting temperature 4000 to 4500 K) at 88 to 99 K/ps, with its pressure corrected to DFT's, to 45% of their starting temperature, and then to 300 K in a few ps. VASP, in r²SCAN+rVV10 without spin, then relaxed each glass's atoms and volume at 0 K. Springs kept the hot anions from pairing. So fast a quench leaves more disorder than a real glass has, and the composition may really crystallise or unmix.", "cell": "Number 6 of 6. One cell's values scatter about the glass's.", "atoms_in_the_cell": {"Hf": 20, "O": 68, "Zr": 14}, "structure": {"method": "A learned potential's quench, last relaxed in r²SCAN+rVV10 by our DFT code.", "cubic_cell_side_angstrom": 11.039, "positions_angstrom": {"Hf": [[8.6, 4.75, 9.66], [1.7, 10.44, 3.41], [6.75, 5.79, 0.9], [7.77, 5.48, 6.49], [6.81, 8.49, 2.74], [4.78, 0.59, 2.67], [7.25, 0.51, 8.16], [4.02, 4.15, 7.11], [9.68, 0.54, 10.38], [2.02, 1.1, 7.0], [2.73, 7.33, 7.36], [0.07, 5.57, 1.01], [6.15, 10.2, 10.92], [7.17, 2.59, 1.49], [6.03, 2.43, 5.36], [0.61, 8.5, 9.46], [9.99, 7.44, 4.05], [9.15, 8.22, 0.43], [3.38, 8.75, 0.99], [9.6, 2.41, 6.99]], "O": [[5.34, 2.56, 3.01], [7.89, 10.66, 9.96], [10.15, 3.74, 5.52], [8.27, 2.19, 3.2], [3.64, 10.66, 4.05], [6.1, 10.41, 6.87], [7.33, 3.94, 5.2], [9.59, 10.13, 0.93], [2.58, 2.82, 6.52], [6.1, 0.91, 1.08], [7.18, 4.44, 2.46], [1.63, 9.33, 0.27], [4.55, 8.35, 7.27], [0.58, 1.81, 10.72], [5.27, 2.52, 7.14], [0.32, 9.08, 4.16], [3.97, 10.23, 10.69], [1.77, 4.71, 0.29], [3.28, 7.02, 0.21], [8.65, 5.99, 4.57], [7.88, 6.41, 8.81], [8.88, 1.62, 0.86], [9.48, 8.52, 9.49], [4.89, 4.52, 1.09], [3.55, 10.86, 6.77], [5.89, 6.65, 2.57], [5.23, 9.62, 1.87], [0.24, 10.53, 9.72], [11.0, 7.35, 0.03], [5.72, 8.85, 9.43], [5.61, 0.47, 9.3], [8.93, 1.67, 8.85], [2.47, 5.51, 6.37], [5.85, 5.28, 7.19], [10.46, 4.52, 10.29], [9.11, 8.74, 5.36], [0.44, 6.79, 2.6], [9.45, 0.33, 4.76], [3.24, 5.61, 3.24], [7.75, 1.53, 6.37], [7.33, 3.87, 10.91], [11.02, 8.86, 7.39], [8.48, 4.0, 7.78], [5.93, 0.52, 4.51], [3.07, 3.82, 9.17], [7.09, 8.39, 0.61], [9.7, 6.29, 7.01], [2.58, 8.61, 2.78], [6.2, 8.85, 4.6], [7.19, 7.5, 6.78], [4.67, 4.02, 5.08], [1.39, 0.1, 5.27], [8.63, 10.24, 7.22], [2.6, 0.76, 8.97], [10.14, 4.41, 2.29], [8.68, 6.11, 0.36], [2.93, 0.38, 1.74], [10.99, 0.94, 7.12], [5.72, 6.06, 10.27], [2.91, 8.15, 5.42], [0.21, 3.52, 7.95], [0.43, 6.42, 5.08], [8.77, 7.79, 2.48], [0.31, 0.5, 2.53], [2.47, 8.89, 8.71], [7.83, 10.23, 3.11], [3.9, 6.15, 8.52], [1.02, 6.61, 8.31]], "Zr": [[5.85, 7.03, 8.4], [1.95, 0.23, 10.8], [4.23, 10.14, 8.56], [1.12, 3.47, 9.77], [3.78, 5.26, 10.55], [8.96, 4.08, 3.81], [4.98, 4.7, 3.19], [4.54, 9.57, 5.52], [7.61, 10.42, 5.28], [2.05, 6.98, 3.93], [10.69, 10.2, 5.91], [0.4, 5.26, 6.76], [8.96, 8.13, 7.59], [9.39, 0.46, 2.62]]}}, "density": {"method": "The volume that VASP's r²SCAN+rVV10 gave after the learned potential's quench.", "known_error": "It was 4% from the measured density (root mean square) in 45 oxide glasses and dense films.", "g_per_cm3": 7.33}, "thermal_conductivity": {"method": "Calculated by the harmonic theory of Allen and Feldman, in r²SCAN+rVV10 without spin, by our plane-wave PAW DFT code. That relaxed the cell's atoms again at its volume, to 0.003 eV/Å, and found its force constants by perturbation theory, at 500 eV and Γ. They were interpolated to 4×4×4 wavevectors, with the long-ranged forces of the Born charges. A mode's diffusivity sums its couplings to the others by the heat flux, and we gave that sum's delta function a Gaussian's standard deviation of 1.1 meV, which is four spacings of the lower half of the modes. The modes have Bose–Einstein statistics, and the structure is frozen at every temperature. Anharmonicity, the long free paths of sound waves, any electrons' heat and a film's interfaces are left out.", "known_error": "It usually reads low, and it failed its check on films. For about 55 bulk oxide glasses at room temperature, it gave a median 0.8 of the measured value, and 0.65 to 1.1 for eight in ten. About a quarter of those were measured as diffusivities, which we multiplied by our own heat capacities. For 19 oxide and nitride films the median was 0.8 too, but that range was 0.5 to 1.6, and it predicted the changes between one laboratory's films no better than assuming none. In–Zn and In–Ga–Zn oxides read 0.45 to 0.75, and no oxide of Hf or Zr could be checked. Other temperatures are nearly unchecked, and the cold values can be much lower still, as Si₃N₄'s was at 100 K.", "at_300_k_w_per_m_k": 0.839, "along_x_y_and_z_at_300_k_w_per_m_k": [0.871, 0.743, 0.905], "by_temperature_w_per_m_k": {"100 K": 0.409, "150 K": 0.569, "200 K": 0.69, "250 K": 0.777, "300 K": 0.839, "400 K": 0.918, "500 K": 0.962, "600 K": 0.988}}, "dielectric_response": {"method": "Perturbation theory in r²SCAN+rVV10 by our DFT code, on a shifted 2×2×2 mesh, with the ions' part from the harmonic modes at Γ. One soft mode can dominate that part in a cell.", "known_error": "These weren't themselves checked against measurements. In 356 oxide cells both constants were a median 2% above those of a method in VASP, whose static constant erred by about 25% against measured oxides. That one was 1.6 to 1.8 times too high for five of nine films with much La or Zr, and only 0.4 to 0.6 of the four highest measured constants, those of Nb₂O₅, SrTa₂O₆, LaLuO₃ and a bismuth borate.", "electronic_dielectric_constant": 4.27, "static_dielectric_constant": 18.9, "mean_born_charges_e": {"Hf": 5.0, "O": -2.51, "Zr": 5.06}}, "run_times": ["r²SCAN+rVV10 relaxation, perturbation theory with a field and Allen–Feldman sums in our DFT code (102 atoms): 786 s on 16 vCPUs (AMD EPYC)."]}